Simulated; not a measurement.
{"title": "Selective deposition: HfCl₄ [hafnium tetrachloride] on a layer of the inhibitor pyridine on bare Mo(110)", "layer": {"each_molecule_binds_by": "pyridine → C₅H₄N* + ½ H₂", "molecules_in_the_full_cell": 7, "molecules_per_nm2": 4.6, "note": "The layer is taken as given here, whether or not it would form and last at a process's temperature."}, "notation": "A star marks what is bound to the surface, and an inhibitor's group is written as its formula in square brackets.", "series": [{"series": "Selective deposition: HfCl₄ [hafnium tetrachloride] on a layer of pyridine on each surface", "what_changes": "the surface"}, {"series": "Selective deposition: each precursor on a layer of pyridine on bare Mo(110)", "what_changes": "the precursor"}, {"series": "Selective deposition: HfCl₄ [hafnium tetrachloride] on a layer of each inhibitor on bare Mo(110)", "what_changes": "the inhibitor"}], "method": {"slab": "The slab was cut from the bulk crystal, with 4 atomic layers. The lowest 2 are held at the bulk's places. Its pattern was then repeated in a wider cell. Learned potentials proposed the layer's packing. For this record DFT relaxed all but the 44 held atoms of the slab's 158 (Mo₈₈C₃₅H₂₈N₇), in a periodic cell of 12.96 by 13.34 Å at 117° (1.54 nm²) that is 30 Å high. Those atoms and that height are the full layer's.", "dft": "Plane-wave PAW DFT, with a cutoff of 510 eV (around which the plane waves fade out), a 2×2 mesh of k-points shifted from Γ by 0.5 and 0.5 of a step, Gaussian smearing of 0.2 eV and a dipole correction. Each gas is one molecule in a box, at the same cutoff. Structures were converged on r²SCAN+rVV10's own forces, to 0.05 eV/Å, or at worst 0.1, unless a doubt says otherwise, by our optimiser, in which a learned potential only chooses the next point. Each energy is then a single point with a search for lower electronic states, magnetic ones included. The values in optB88-vdW and rev-vdW-DF2 are such single points on r²SCAN+rVV10's structures, and not those methods' own minima or saddles.", "search": "The structures were proposed by the potential PET-MAD (PET-MAD-S 1.6, learned from r²SCAN without spin), with D3(BJ) added. For binding, the whole precursor was dropped on the layer from up to 32 starts, and the lowest were briefly annealed with the layer. A reaction's own start counts as bound too, unless the potential's way in to it has a hump that would hinder it. A lower start behind such a hump is noted, or listed as a reaction if it binds by over 1.8 eV. Each search's energies count from the lowest, in DFT, of a few forms of the layer alone, among them any lower one that it had itself made. These reactions were searched, unless a note says otherwise: the sort that is fastest on the clean face and up to two others, at the roomiest places that the layer leaves, and the likeliest of a few sorts of attack on the inhibitor. For each, the precursor was lowered into the layer from up to 32 starts, held with its bonds half made, and annealed. The lowest structures were climbed to saddles, or scanned along those bonds. Where the top was low, the precursor was also drawn back out by stages, to look for a higher point on its way in. DFT then converged the best path's top and its products, but didn't follow the path between them. A saddle has a negative curvature in DFT along the reacting bonds, and may have soft unstable motions besides. Where none was reached, the top is a structure that springs held, without the springs' energy, which can lie above or below the true saddle. Where the way in has a top too, the values are for the one whose free energy at 500 K is estimated to be higher, and each rate takes whichever is higher by its own method and temperature. A second learned potential also annealed some of the best structures, and its structure is used where DFT found that clearly lower. A lower pose or path, or another reaction altogether, may exist.", "states": "All of these are r²SCAN+rVV10's, unless a key names another method. An atom's number is its place in the cell, and a bonded neighbour is any atom within about 1.3 times the sum of the covalent radii, which at a saddle can be a mere contact. Energies count from the surface before the step, with any arriving gas far away. The dipole is the whole cell's, and is positive where its positive end is on top. The room above a site is the mean distance to the inhibitors' nearest heavy atom from points 1.5, 3 and 4.5 Å above it, each counted up to 6 Å. Positions are those of the precursor and the atoms that hold it, with the vacuum along +z.", "rates": "Rates are by transition-state theory, from each named method's energies on r²SCAN+rVV10's structures, with a value for each temperature. The spread is the range of the methods' logarithms. rev-vdW-DF2 and optB88-vdW are close kin, so their agreement shows little. Gases are ideal, with their translation, rigid rotation, symmetry number and spin. Vibrations from the clean face are r²SCAN+rVV10's harmonic ones for the same sort of state without the inhibitor, so they leave out any entropy that crowding takes. Estimated vibrations come from a rule of ours, which turns a gas's rigid motions into soft vibrations and is fitted to calculated ones, so their prefactors are only typical ones. On 919 calculated states, most of them outside that fit, it misses the free energy's thermal part by 12% on average (about 13-fold in a rate at 280 °C), and by far more with bulky ligands, so it's shifted to match a like calculated state where there is one. Every site is taken to cover 0.2 nm², to match the calculated one, to ignore its neighbours and to trap each molecule that strikes it while it's empty. Desorption follows from that by detailed balance. “At once” marks a constant over kT/h, about 10¹³ s⁻¹, where this theory fails and no spread is given. A reaction's rate is how fast an unreacted site is converted for good, if that were its only reaction. A product can fall back until its by-product leaves, or until a further step uses it up, which is assumed to take a second. Only the time that a site spends unreacted is counted, so a rate can exceed that step's. The rate includes the wait for a molecule, so it can't exceed the collisions, and methods that all reach that limit may still differ on the barrier. Tunnelling, other conformers and a weakly bound molecule's free gliding are left out, so the spread isn't the whole error. These are single steps on an ideal face, and not rates of growth."}, "known_errors": ["This method's transition states missed our check against measurements: r²SCAN+rVV10 put 18 of 19, mostly of small molecules on silicon and metals, lower against the gas than experiments do, and was off by 0.38 eV on average (76% of their mean size, or 3.7 decades in a rate at 250 °C), and rev-vdW-DF2 by 0.30 eV (59%). A second check judged r²SCAN+rVV10's mean errors by pass marks that we fixed beforehand. Its measurements are mostly of small molecules, and its desorptions mostly of weakly bound ones, near 200 K. The 55 free-energy barriers to desorption from metals were 22% off, mostly too high, which passes, but is no better than guessing one value for all (rev-vdW-DF2 was 30% off, mostly too low, and misses). Without Au and Ag r²SCAN+rVV10's error is 32%, which would miss. The 31 on bare oxides and graphite were 18% off, which passes (rev-vdW-DF2 was 29% off, and misses). The 20 prefactors of desorption were 1.5 decades off, mostly too high, which only just passes, but is no better than guessing one value for all. The 16 free-energy barriers to a first reaction on metals were 26% off, mostly too low, which misses (rev-vdW-DF2 was 26% off, mostly too low, and misses). The 14 free-energy barriers to a layer's decomposition on metals were 51% off, mostly too high, which misses, and is no better than guessing one value for all (rev-vdW-DF2 was 50% off, and misses). The worst was four times too high, in a perfect layer that left its fragments no free site, and 3 more layers gave no value. The 10 chances that a precursor reacts at a collision were 4.2 decades off, too high in 8, which misses, and is no better than guessing one value for all (rev-vdW-DF2 was 4.0 decades off, too high in 8, and misses). About half of those references are our estimates from the dose that saturates a face, whereas the calculation is for its best site. The 12 chances that H₂ or CH₄ reacts at a collision with a metal were 1.6 decades off, too high in 12, which passes (rev-vdW-DF2 was 1.0 decades off, too high in 10, and passes). The 43 full layers' densities were 27% off, which misses. On metals the outcome was right for 42 of 43 molecules that react on heating, and 18 of 27 that leave whole, which misses. Another 5 of its slowest cases hadn't ended. No rate was checked for a precursor of Mo, Ru or Hf, on a native oxide, or for any precursor on a layer.", "The layer is one packing in a small periodic cell, on an ideal slab, and a missing molecule repeats in every cell. A real layer has a range of gaps, and boundaries and dirt, and can spread aside to make room. A co-reactant can also change it, as by hydrolysing a silane's remaining ligands. So these numbers don't say whether a real film grows. No barrier in a layer has been checked against a measurement.", "Forty cases on layers were searched again, from another seed and with twice the effort. In r²SCAN+rVV10, 76 bound states moved by 0.06 eV on average (5% of the binding), and three were lower by 0.2 to 0.9 eV. 126 reactions' tops moved by 0.15 eV (13% of their mean distance from the gas's level): 12 were lower by 0.2 to 1.3 eV, and 14 higher by 0.2 to 1.0. So the fastest rate at 250 °C moved over a hundredfold on 17 of 75 faces. Both searches share their potentials and their rules for sites, and can miss the same path.", "Outside the rates, energies are electronic ones, extrapolated to no smearing, with no zero-point, thermal or entropy terms and no spin–orbit coupling. They hold for this slab and coverage, and the slab's size wasn't varied for this case.", "These are calculated steps on ideal slabs, and no forecast of whether or where a film grows, even where the methods agree. A rule that we built on such steps called 22 of 50 published cases of selective deposition rightly (44%), where always saying “no selectivity” gets 25."], "on_the_full_layer": {"the_layer_alone": {"room_above_the_roomiest_site_Å": 2.0, "work_function_eV": 2.59, "dipole_e_Å": 1.92}, "binding": {"value": {"quantity": "adsorption energy of the whole precursor, which is negative where it binds", "eV": {"r²SCAN+rVV10": -0.48, "optB88-vdW": -0.48, "rev-vdW-DF2": -0.3}, "agreement": "The slab's 3 methods with dispersion agree on the sign, and span 0.18 eV, or 38% of r²SCAN+rVV10's value."}, "held_by": "bonding of its Hf to an inhibitor's C", "shortest_distances_Å": {"its Hf to an inhibitor's C": 2.75}, "height_of_its_Hf_above_the_undisturbed_layer's_highest_heavy_atom_Å": 1.8, "bader_charge_of_the_bound_molecule_e": -0.12}, "reactions": [{"sort": "scission of its Hf–Cl bond", "equation": "HfCl₄ → HfCl₃* + Cl*, where the product has changes beyond this equation (1 more Cl parted from the Hf)", "outcome": "DFT converged a saddle, which in the learned potential leads from the whole precursor to the products. On the way in between the inhibitors, the potential found no hump that lay above both its own top of the reaction and a level 1.1 eV under the gas.", "doubts": ["Some of these results are doubtful; see the notes after them."], "values": [{"quantity": "energy of the saddle, from the layer and the gas apart", "eV": {"r²SCAN+rVV10": 0.65, "optB88-vdW": 0.81, "rev-vdW-DF2": 0.93}, "agreement": "The slab's 3 methods with dispersion agree on the sign, and span 0.28 eV, or 43% of r²SCAN+rVV10's value."}, {"quantity": "barrier, from the bound precursor to the saddle", "eV": {"r²SCAN+rVV10": 1.13, "optB88-vdW": 1.28, "rev-vdW-DF2": 1.23}, "agreement": "The slab's 3 methods with dispersion span 0.15 eV, or 13% of r²SCAN+rVV10's value."}, {"quantity": "that top less the same reaction's on the clean face, each from its own reactants apart, in its own cell and at its own best site, which needn't be the same one", "eV": {"r²SCAN+rVV10": 3.84, "optB88-vdW": 3.57, "rev-vdW-DF2": 3.77}, "agreement": "The slab's 3 methods with dispersion agree on the sign, and span 0.27 eV, or 7% of r²SCAN+rVV10's value."}, {"quantity": "reaction energy with all the products on the surface, from the layer and the gas apart", "eV": {"r²SCAN+rVV10": -0.74, "optB88-vdW": -0.15, "rev-vdW-DF2": -0.31}, "agreement": "The slab's 3 methods with dispersion agree on the sign, and span 0.59 eV, or 80% of r²SCAN+rVV10's value."}], "states": [{"state": "the reaction's top", "energy_eV": 0.65, "lengths_Å": {"Hf159–Cl160": 3.55, "Cl160–Mo75": 2.51}, "height_of_its_Hf_above_the_undisturbed_layer's_highest_heavy_atom_Å": -0.2, "bonded_neighbours_Å": {"Mo75": "C101 2.38, N102 2.46, Cl160 2.51, 10 Mo at 2.60 to 3.18", "Hf159": "C149 2.18, C150 2.27, Cl163 2.33, Cl162 2.37, Cl161 2.54", "Cl160": "Mo84 2.41, Mo75 2.51, Mo71 2.63"}, "bader_charges_e": {"Mo75": 0.34, "Hf159": 2.2, "Cl160": -0.65}, "work_function_eV": 3.38, "dipole_e_Å": 1.24}, {"state": "the products on the surface", "energy_eV": -0.74, "lengths_Å": {"Hf159–Cl160": 5.46, "Cl160–Mo75": 2.51}, "height_of_its_Hf_above_the_undisturbed_layer's_highest_heavy_atom_Å": -0.2, "bonded_neighbours_Å": {"Mo75": "Cl160 2.51, C101 2.53, N102 2.57, 10 Mo at 2.58 to 3.19", "Hf159": "8 C at 2.37 to 2.51, Cl163 2.45, Cl162 2.45", "Cl160": "Mo84 2.47, Mo75 2.51, Mo71 2.56"}, "bader_charges_e": {"Mo75": 0.34, "Hf159": 2.19, "Cl160": -0.62}, "work_function_eV": 4.08, "dipole_e_Å": 0.64}], "notes_on_the_results": {"doubts": ["Bonds that the equation doesn't show have changed in the products on the surface (Hf159–Cl161 parted), and its energy includes that."]}}, {"sort": "an attack at the N that anchors the inhibitor, with a ligand going to the face's Mo", "equation": "[C₅H₄N]* + HfCl₄ → Cl* + [C₅H₄N]HfCl₃*", "outcome": "DFT converged a saddle, which in the learned potential leads from the whole precursor to the products. On the way in between the inhibitors, the potential found no hump that lay above both its own top of the reaction and a level 1.1 eV under the gas.", "values": [{"quantity": "energy of the saddle, from the layer and the gas apart", "eV": {"r²SCAN+rVV10": 0.18, "optB88-vdW": 0.61, "rev-vdW-DF2": 0.49}, "agreement": "The slab's 3 methods with dispersion agree on the sign, and span 0.43 eV, or 239% of r²SCAN+rVV10's value."}, {"quantity": "barrier, from the bound precursor to the saddle", "eV": {"r²SCAN+rVV10": 0.66, "optB88-vdW": 1.09, "rev-vdW-DF2": 0.79}, "agreement": "The slab's 3 methods with dispersion span 0.43 eV, or 65% of r²SCAN+rVV10's value."}, {"quantity": "reaction energy with all the products on the surface, from the layer and the gas apart", "eV": {"r²SCAN+rVV10": -0.72, "optB88-vdW": -0.13, "rev-vdW-DF2": -0.28}, "agreement": "The slab's 3 methods with dispersion agree on the sign, and span 0.59 eV, or 82% of r²SCAN+rVV10's value."}], "states": [{"state": "the reaction's top", "energy_eV": 0.18, "lengths_Å": {"Hf159–N102": 2.77, "Hf159–Cl160": 4.95, "Cl160–Mo75": 3.32, "N102–Mo75": 2.13}, "height_of_its_Hf_above_the_undisturbed_layer's_highest_heavy_atom_Å": -0.3, "bonded_neighbours_Å": {"Mo75": "N102 2.13, C101 2.24, 10 Mo at 2.66 to 3.38", "N102": "C103 1.44, C101 1.44, Mo75 2.13, Mo67 2.36, Hf159 2.77", "Hf159": "C103 2.27, C99 2.45, C100 2.56, C104 2.60, Cl163 2.34, Cl162 2.34, Cl161 2.40, N102 2.77", "Cl160": "Mo84 2.46, Mo71 2.47"}, "bader_charges_e": {"Mo75": 0.41, "N102": -1.2, "Hf159": 2.32, "Cl160": -0.62}, "work_function_eV": 3.48, "dipole_e_Å": 1.15}, {"state": "the products on the surface", "energy_eV": -0.72, "lengths_Å": {"Hf159–N102": 2.22, "Hf159–Cl160": 5.03, "Cl160–Mo75": 3.9, "N102–Mo75": 2.12}, "height_of_its_Hf_above_the_undisturbed_layer's_highest_heavy_atom_Å": -0.5, "bonded_neighbours_Å": {"Mo75": "N102 2.12, C103 2.29, C101 2.38, 10 Mo at 2.68 to 3.14", "N102": "C101 1.48, C103 1.49, Mo75 2.12, Hf159 2.22", "Hf159": "N102 2.22, C100 2.36, C104 2.44, C103 2.54, C99 2.61, C101 2.67, Cl161 2.37, Cl162 2.39, Cl163 2.39", "Cl160": "Mo71 2.42, Mo84 2.56, Mo88 2.61"}, "bader_charges_e": {"Mo75": 0.47, "N102": -1.14, "Hf159": 2.39, "Cl160": -0.63}, "work_function_eV": 3.57, "dipole_e_Å": 1.08}], "positions_Å": {"the reaction's top": "Mo67 6.10 6.49 12.65; Mo71 7.97 1.62 12.66; Mo75 5.73 3.74 12.63; Mo84 8.45 4.34 12.75; C101 4.23 4.47 14.12; N102 5.56 4.96 14.37; C103 5.60 6.27 14.96; Hf159 4.58 5.60 16.87; Cl160 8.16 2.94 14.74; Cl161 2.54 5.89 18.11; Cl162 5.37 3.48 17.48; Cl163 5.84 6.91 18.34"}}], "rates": {"celsius": [150, 250, 350], "gas_pressure_Pa": 10, "log10_collisions_with_a_site_per_second": [4.2, 4.1, 4.1], "the_whole_molecule": {"vibrations": "estimated", "entropy_of_adsorption_J_per_mol_K_at_250_C_and_1_bar": -177, "desorption": {"log10_rate_constant_per_second": {"r²SCAN+rVV10": [12.7, "at once", "at once"], "rev-vdW-DF2": ["at once", "at once", "at once"], "optB88-vdW": [12.7, "at once", "at once"]}}, "log10_share_of_sites_taken_if_it_did_not_react": {"r²SCAN+rVV10": [-8.5, -9.4, -10.0], "rev-vdW-DF2": [-10.6, -11.1, -11.5], "optB88-vdW": [-8.5, -9.4, -10.0], "spread": [2.1, 1.7, 1.5]}}, "reactions": [{"equation": "HfCl₄ → HfCl₃* + Cl*, where the product has changes beyond this equation (1 more Cl parted from the Hf)", "note": "By r²SCAN+rVV10 at 350 °C its product mostly falls back, so its rate rests on the assumed further step, and would be higher if that is quicker.", "vibrations": "from the clean face and estimated", "over_its_transition_state_from_the_bound_molecule": {"log10_prefactor_per_second_at_250_C": 13.1, "arrhenius_activation_energy_eV_at_250_C": {"r²SCAN+rVV10": 1.18, "rev-vdW-DF2": 1.27, "optB88-vdW": 1.33}, "log10_rate_constant_per_second": {"r²SCAN+rVV10": [-0.9, 1.8, 3.6], "rev-vdW-DF2": [-2.0, 0.9, 2.8], "optB88-vdW": [-2.7, 0.3, 2.4], "spread": [1.8, 1.5, 1.2]}}, "log10_reverse_rate_constant_per_second": {"r²SCAN+rVV10": [-4.0, -0.8, 1.5], "rev-vdW-DF2": [-2.1, 0.8, 2.8], "optB88-vdW": [1.2, 3.4, 5.0], "spread": [5.2, 4.2, 3.5]}, "log10_rate_of_first_reaching_its_product_per_site_per_second": {"r²SCAN+rVV10": [-9.4, -7.6, -6.4], "rev-vdW-DF2": [-12.6, -10.3, -8.6], "optB88-vdW": [-11.2, -9.1, -7.7], "spread": [3.2, 2.7, 2.2]}, "log10_rate_per_site_per_second_if_it_were_the_only_reaction": {"r²SCAN+rVV10": [-9.4, -7.7, -7.9], "rev-vdW-DF2": [-12.6, -11.1, -11.4], "optB88-vdW": [-12.4, -12.6, -12.7], "spread": [3.2, 4.9, 4.8]}}, {"equation": "[C₅H₄N]* + HfCl₄ → Cl* + [C₅H₄N]HfCl₃*, where the inhibitor's group is in square brackets", "note": "By r²SCAN+rVV10 at 150 °C its product mostly falls back, so its rate rests on the assumed further step, and would be higher if that is quicker.", "vibrations": "estimated", "over_its_transition_state_from_the_bound_molecule": {"log10_prefactor_per_second_at_250_C": 13.1, "arrhenius_activation_energy_eV_at_250_C": {"r²SCAN+rVV10": 0.7, "rev-vdW-DF2": 0.84, "optB88-vdW": 1.13}, "log10_rate_constant_per_second": {"r²SCAN+rVV10": [4.8, 6.3, 7.4], "rev-vdW-DF2": [3.1, 5.0, 6.3], "optB88-vdW": [-0.4, 2.2, 4.0], "spread": [5.2, 4.1, 3.4]}}, "log10_reverse_rate_constant_per_second": {"r²SCAN+rVV10": [1.9, 4.0, 5.5], "rev-vdW-DF2": [3.4, 5.2, 6.5], "optB88-vdW": [3.8, 5.6, 6.8], "spread": [1.9, 1.6, 1.3]}, "log10_rate_of_first_reaching_its_product_per_site_per_second": {"r²SCAN+rVV10": [-3.8, -3.1, -2.6], "rev-vdW-DF2": [-7.5, -6.1, -5.1], "optB88-vdW": [-8.9, -7.2, -6.1], "spread": [5.1, 4.1, 3.5]}, "log10_rate_per_site_per_second_if_it_were_the_only_reaction": {"r²SCAN+rVV10": [-5.6, -7.1, -8.1], "rev-vdW-DF2": [-10.9, -11.4, -11.6], "optB88-vdW": [-12.7, -12.8, -12.8], "spread": [7.1, 5.7, 4.7]}}]}}, "on_the_layer_with_one_molecule_missing": {"the_layer_alone": {"room_above_the_roomiest_site_Å": 1.8, "work_function_eV": 2.67, "dipole_e_Å": 1.86}, "binding": {"doubts": ["Some of these results are doubtful; see the notes after them."], "value": {"quantity": "adsorption energy of the whole precursor, which is negative where it binds", "eV": {"r²SCAN+rVV10": -1.49, "optB88-vdW": -1.33, "rev-vdW-DF2": -1.19}, "agreement": "The slab's 3 methods with dispersion agree on the sign, and span 0.30 eV, or 20% of r²SCAN+rVV10's value."}, "held_by": "bonding of its Hf to an inhibitor's C and bonding of its Cl to the face's Mo", "shortest_distances_Å": {"its Hf to an inhibitor's C": 2.36, "its Cl to the face's Mo": 2.47}, "height_of_its_Hf_above_the_undisturbed_layer's_highest_heavy_atom_Å": -0.2, "bader_charge_of_the_bound_molecule_e": -0.49, "notes_on_the_results": {"doubts": ["The search moved inhibitors by up to 3.0 Å across the face, and the energies include that. No barrier to those moves was calculated, so the layer may block more than this shows."]}}, "reactions": [{"sort": "scission of its Hf–Cl bond", "equation": "HfCl₄ → HfCl₃* + Cl*", "outcome": "DFT converged a saddle.", "doubts": ["Some of these results are doubtful; see the notes after them."], "values": [{"quantity": "energy of the saddle, from the layer and the gas apart", "eV": {"r²SCAN+rVV10": -0.85, "optB88-vdW": -0.8, "rev-vdW-DF2": -0.62}, "agreement": "The slab's 3 methods with dispersion agree on the sign, and span 0.23 eV, or 27% of r²SCAN+rVV10's value."}, {"quantity": "barrier, from the bound precursor to the saddle", "eV": {"r²SCAN+rVV10": 0.64, "optB88-vdW": 0.54, "rev-vdW-DF2": 0.58}, "agreement": "The slab's 3 methods with dispersion span 0.10 eV, or 16% of r²SCAN+rVV10's value."}, {"quantity": "that top less the same reaction's on the clean face, each from its own reactants apart, in its own cell and at its own best site, which needn't be the same one", "eV": {"r²SCAN+rVV10": 2.33, "optB88-vdW": 1.96, "rev-vdW-DF2": 2.22}, "agreement": "The slab's 3 methods with dispersion agree on the sign, and span 0.37 eV, or 16% of r²SCAN+rVV10's value."}, {"quantity": "reaction energy with all the products on the surface, from the layer and the gas apart", "eV": {"r²SCAN+rVV10": -1.04, "optB88-vdW": -0.96, "rev-vdW-DF2": -0.8}, "agreement": "The slab's 3 methods with dispersion agree on the sign, and span 0.24 eV, or 23% of r²SCAN+rVV10's value."}], "states": [{"state": "the reaction's top", "energy_eV": -0.85, "lengths_Å": {"Hf149–Cl151": 3.57, "Cl151–Mo67": 2.61}, "height_of_its_Hf_above_the_undisturbed_layer's_highest_heavy_atom_Å": 0.1, "bonded_neighbours_Å": {"Mo67": "N102 2.27, Cl151 2.61, 10 Mo at 2.70 to 3.24", "Hf149": "C130 2.37, C133 2.39, C129 2.41, C134 2.41, Cl150 2.39, Cl152 2.39, Cl153 2.42", "Cl151": "Mo87 2.43, Mo67 2.61"}, "bader_charges_e": {"Mo67": 0.37, "Hf149": 2.26, "Cl151": -0.65}, "work_function_eV": 3.59, "dipole_e_Å": 1.06}, {"state": "the products on the surface", "energy_eV": -1.04, "lengths_Å": {"Hf149–Cl151": 4.43, "Cl151–Mo67": 2.59}, "height_of_its_Hf_above_the_undisturbed_layer's_highest_heavy_atom_Å": 0.2, "bonded_neighbours_Å": {"Mo67": "N102 2.25, Cl151 2.59, 10 Mo at 2.69 to 3.22", "Hf149": "C130 2.34, C129 2.39, C134 2.40, C133 2.42, Cl150 2.38, Cl152 2.38, Cl153 2.39", "Cl151": "Mo87 2.43, Mo69 2.59, Mo67 2.59"}, "bader_charges_e": {"Mo67": 0.36, "Hf149": 2.25, "Cl151": -0.63}, "work_function_eV": 3.51, "dipole_e_Å": 1.14}], "positions_Å": {"the reaction's top": "Mo67 6.01 6.50 12.76; Mo82 9.19 9.68 12.65; Mo87 6.54 9.22 12.57; C129 10.90 6.02 16.57; C130 10.94 6.91 15.44; C133 8.77 5.52 15.61; C134 9.73 5.28 16.67; Hf149 9.09 7.60 16.75; Cl150 10.52 8.57 18.40; Cl151 6.20 8.19 14.74; Cl152 7.16 7.28 18.11; Cl153 9.20 9.46 15.21"}, "notes_on_the_results": {"doubts": ["Its saddle wasn't followed down to the reactants and the products.", "The search moved inhibitors by up to 1.8 Å across the face, and the energies include that. No barrier to those moves was calculated, so the layer may block more than this shows."]}}], "not_searched": ["No further reaction was searched, since in the learned potential the precursor reacts freely with the face itself."], "rates": {"celsius": [150, 250, 350], "gas_pressure_Pa": 10, "log10_collisions_with_a_site_per_second": [4.2, 4.1, 4.1], "the_whole_molecule": {"vibrations": "estimated", "entropy_of_adsorption_J_per_mol_K_at_250_C_and_1_bar": -177, "desorption": {"log10_prefactor_per_second_at_250_C": 17.1, "arrhenius_activation_energy_eV_at_250_C": {"r²SCAN+rVV10": 1.38, "rev-vdW-DF2": 1.09, "optB88-vdW": 1.23}, "log10_rate_constant_per_second": {"r²SCAN+rVV10": [0.6, 3.8, 5.9], "rev-vdW-DF2": [4.1, 6.6, 8.3], "optB88-vdW": [2.5, 5.3, 7.2], "spread": [3.5, 2.8, 2.4]}}, "log10_share_of_sites_taken_if_it_did_not_react": {"r²SCAN+rVV10": [0.0, -0.2, -1.9], "rev-vdW-DF2": [-0.3, -2.5, -4.2], "optB88-vdW": [0.0, -1.2, -3.1], "spread": [0.3, 2.3, 2.3]}}, "reactions": [{"equation": "HfCl₄ → HfCl₃* + Cl*", "note": "By r²SCAN+rVV10 at 150 °C its product mostly falls back, so its rate rests on the assumed further step, and would be higher if that is quicker, as when its parts move apart on the metal or one of them desorbs.", "vibrations": "from the clean face and estimated", "over_its_transition_state_from_the_bound_molecule": {"log10_prefactor_per_second_at_250_C": 13.1, "arrhenius_activation_energy_eV_at_250_C": {"r²SCAN+rVV10": 0.68, "rev-vdW-DF2": 0.62, "optB88-vdW": 0.58}, "log10_rate_constant_per_second": {"r²SCAN+rVV10": [5.0, 6.5, 7.6], "rev-vdW-DF2": [5.7, 7.1, 8.1], "optB88-vdW": [6.2, 7.5, 8.4], "spread": [1.2, 1.0, 0.8]}}, "log10_reverse_rate_constant_per_second": {"r²SCAN+rVV10": [10.3, 10.8, 11.2], "rev-vdW-DF2": [10.4, 10.9, 11.2], "optB88-vdW": [10.7, 11.1, 11.5], "spread": [0.4, 0.3, 0.3]}, "log10_rate_of_first_reaching_its_product_per_site_per_second": {"r²SCAN+rVV10": [4.1, 4.1, 4.1], "rev-vdW-DF2": [4.1, 4.0, 3.7], "optB88-vdW": [4.2, 4.1, 4.0], "spread": [0.1, 0.1, 0.4]}, "log10_rate_per_site_per_second": {"r²SCAN+rVV10": [-5.3, -4.4, -5.4], "rev-vdW-DF2": [-4.9, -6.3, -7.4], "optB88-vdW": [-4.5, -4.8, -6.2], "spread": [0.8, 1.9, 2.0]}}]}}, "run_times": ["annealing of the layer with the learned potential PET-MAD and D3(BJ), 2 runs (148 to 158 atoms): 539 to 1,586 s each on 16 vCPUs (AMD EPYC).", "search for the precursor's poses on the layer with the learned potential PET-MAD and D3(BJ), 2 runs (153 to 163 atoms): 514 to 811 s each on 16 vCPUs (AMD EPYC).", "search for the precursor's reaction in the layer with the learned potential PET-MAD and D3(BJ), 3 runs (153 to 163 atoms): 2,912 to 3,566 s each on 16 vCPUs (AMD EPYC).", "r²SCAN+rVV10 relaxation of a molecule in the DFT code, with the learned potential PET-MAD choosing the steps (5 atoms): 25 s on 8 vCPUs (AMD EPYC).", "r²SCAN+rVV10 single point of a molecule in the DFT code, with a search for lower electronic states (5 atoms): 30 s on 8 vCPUs (AMD EPYC).", "r²SCAN+rVV10 relaxation, with the learned potential PET-MAD choosing the steps, 14 runs (148 to 163 atoms): 60 to 2,282 s each on 16 vCPUs (AMD EPYC, Intel Xeon).", "anneals by molecular dynamics, and relaxations with a learned potential, and not DFT, 8 runs (153 to 163 atoms): 130 to 186 s each on one shared H100.", "r²SCAN+rVV10 single point, with a search for lower electronic states, 10 runs (148 to 163 atoms): 1,187 to 3,832 s each on 16 vCPUs (AMD EPYC, Intel Xeon).", "r²SCAN+rVV10 search for a saddle in the DFT code, with the learned potential PET-MAD choosing the steps, 6 runs (153 to 163 atoms): 499 to 1,081 s each on 16 vCPUs (AMD EPYC, Intel Xeon).", "rev-vdW-DF2 single point, with a search for lower electronic states, 10 runs (148 to 163 atoms): 504 to 1,929 s each on 16 vCPUs (AMD EPYC, Intel Xeon).", "optB88-vdW single point, with a search for lower electronic states, 10 runs (148 to 163 atoms): 602 to 1,361 s each on 16 vCPUs (AMD EPYC, Intel Xeon).", "rev-vdW-DF2 single point of a molecule in the DFT code, with a search for lower electronic states (5 atoms): 24 s on 8 vCPUs (AMD EPYC).", "optB88-vdW single point of a molecule in the DFT code, with a search for lower electronic states (5 atoms): 24 s on 8 vCPUs (AMD EPYC)."]}